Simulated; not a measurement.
{"formula": "CdGaAsS", "space_group": "R3m", "property": "point defect", "of": {"defect": "C on As's site"}, "method": {"name": "HSE06 supercell at one k-point, with the atoms held where r²SCAN left them after a search in PBEsol, and corrected for its size", "program": "VASP 6.6.1, with our DFT code for the band gap and the permittivities, and pydefect 0.10.1 for the correction"}, "notes": ["Charges from +1 to −1 were calculated, in a supercell of 48 atoms whose images lie 10.8 Å apart. There, at one mean-value k-point, away from Γ, VASP relaxed ten defect structures with PBEsol, and then, with r²SCAN, the best at each charge that the defect held. A relaxation stops, often at its first step in the second functional, once it is predicted to gain under 4 meV more in the first or 8 meV in the second, and that gain is counted. One that runs out of steps may have up to 50 meV left. The size correction (after Kumagai and Oba) uses a static permittivity of 11.3 to 11.7 by axis.", "Only the nearest neighbours are listed, so longer bonds may be left out.", "A shallow level's depth isn't the hybrid's own, since the model takes its mass and permittivity from the study in r²SCAN."], "caution": "Some of these results are doubtful; see the notes after them.", "structure": {"cell": {"a": 4.05, "c": 20.212}, "sites": [["Cd", "3a", 0, 0, 0], ["Ga", "3a", 0, 0, 0.4996], ["As", "3a", 0, 0, 0.8709], ["S", "3a", 0, 0, 0.3844]], "relaxed_in": "r²SCAN", "starting_structure": "a calculated one, made by putting other elements into a structure from the Materials Project or the Crystallography Open Database and relaxing it with the learned potential PET-OMat"}, "values": {"host_band_gap_eV": 1.39, "stable_charges": [0, -1], "transition_levels": [{"charges": "0/-1", "above_valence_band_eV": 0.04, "below_conduction_band_eV": 1.35, "kind": "shallow acceptor"}]}, "ground_state": {"method": "r²SCAN", "program": "our DFT code", "energy_above_hull_meV_per_atom": 12, "magnetic_order": "none"}, "notes_on_the_results": {"notes": ["VASP then ran HSE06 on two of the defect's structures and on the perfect cell, with the atoms held. Those are the states that were stable in r²SCAN or might become so, and the hybrid hasn't tested any other charge. The valence-band top is the perfect cell's highest level, moved by r²SCAN's step from its k-point to the true top, and the gap of 1.4 eV is HSE06's by our DFT code.", "As the Fermi level rises through the gap, the defect's charge goes from 0 to −1. (0/−1) is shallow: no deeper state of its hole was found, and a hydrogen-like model with a calculated band mass of 0.39 free-electron masses binds it by roughly 0.04 eV. No positive state was found to be stable in the gap.", "Counting from the valence-band top, the study from r²SCAN's energies, in the same gap, has (0/−1) shallow, about 0.04 eV from the valence-band top by a hydrogen-like model.", "At a charge of −1, it has 3 Ga at 2.04 Å and 1 Cd at 2.25 Å, where As had 3 Ga at 2.46 Å and 1 Cd at 2.61 Å.", "In HSE06 some of the charge is in a band at a charge of 0, so that state is left out.", "These further numbers aren't settled. A state at a charge of 0 isn't counted, since some of the charge is in a band. If it is counted, then by HSE06's own states, at 0 and −1, (0/−1) lies 0.03 eV above the valence-band top. The energy of so spread a hole depends on the cell. At its one k-point, the perfect crystal's highest filled level lies 0.31 eV below the valence-band top, and the hole gains up to 0.11 eV by exchange with itself.", "The remaining notes are on the crystal's structure and ground state.", "At its size, the gap in r²SCAN is typically 20 to 40% too narrow, by our tests, and can be under half the real one."], "on_the_method": {"known_error": "Only two deep acceptors' levels were checked, which were 0.06 and 0.13 eV deeper than measured."}}, "run_times": {"this_property": ["Our DFT code, r²SCAN single point (4 atoms, 108 k-points): 4 s on 4 vCPUs (AMD EPYC 9R45).", "Our DFT code, HSE06 single point with band energies (4 atoms, 196 k-points, bands at 2 k-points): 58 s on 16 vCPUs (Intel Xeon).", "Our DFT code, r²SCAN single point with band energies (4 atoms, 196 k-points, bands at 4 k-points): 4 s on 4 vCPUs (AMD EPYC).", "Our DFT code, r²SCAN DFPT Γ-point phonons, permittivity and Born charges with their ground state (4 atoms, 256 k-points, further k-points of its own for the field's response): 25 s on 16 vCPUs (AMD EPYC).", "pydefect, finite-size charge corrections, 10 runs: 2 to 3 s each on 4 vCPUs, summing to 21 s.", "Its runs, timed or not, include those on the perfect crystal, and the semilocal search for the defect's structures."]}}